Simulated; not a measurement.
{"material": "amorphous Si₇₇Sr₁₄Mg₉ oxide", "nominal_atomic_percent": {"Mg": 3.25, "O": 63.9, "Si": 27.8, "Sr": 5.05}, "how_its_cells_were_made": "The learned potential PET-MAD-S 1.6 cooled 6 melts of about 100 atoms (starting temperature 4100 to 4400 K) at 89 to 97 K/ps, with its pressure corrected to DFT's, to 45% of their starting temperature, and then to 300 K in a few ps. VASP, in r²SCAN+rVV10 without spin, then relaxed each glass's atoms and volume at 0 K. Springs kept the hot anions from pairing. So fast a quench leaves more disorder than a real glass has, and the composition may really crystallise or unmix.", "cells": 6, "density": {"method": "The volume that VASP's r²SCAN+rVV10 gave after the learned potential's quench.", "known_error": "It was 4% from the measured density (root mean square) in 45 oxide glasses and dense films.", "g_per_cm3": 2.67}, "thermal_conductivity": {"method": "Calculated by the harmonic theory of Allen and Feldman, in r²SCAN+rVV10 without spin, by our plane-wave PAW DFT code. That relaxed each cell's atoms again at its volume, to 0.003 eV/Å, and found its force constants by perturbation theory, at 500 eV and Γ. They were interpolated to 4×4×4 wavevectors, with the long-ranged forces of the Born charges. A mode's diffusivity sums its couplings to the others by the heat flux, and we gave that sum's delta function a Gaussian's standard deviation of 1.4 meV, which is four spacings of the lower half of the modes. The modes have Bose–Einstein statistics, and the structure is frozen at every temperature. Anharmonicity, the long free paths of sound waves, any electrons' heat and a film's interfaces are left out.", "known_error": "It usually reads low, and it failed its check on films. For about 55 bulk oxide glasses at room temperature, it gave a median 0.8 of the measured value, and 0.65 to 1.1 for eight in ten. About a quarter of those were measured as diffusivities, which we multiplied by our own heat capacities. For 19 oxide and nitride films the median was 0.8 too, but that range was 0.5 to 1.6, and it predicted the changes between one laboratory's films no better than assuming none. In–Zn and In–Ga–Zn oxides read 0.45 to 0.75, and no oxide of Hf or Zr could be checked. Other temperatures are nearly unchecked, and the cold values can be much lower still, as Si₃N₄'s was at 100 K.", "numerical_tests": "In tests on three to fourteen oxide cells each, other k-points, a higher cutoff or HSE06 moved the value at 300 K by under 2%. Twice the atoms moved Al₂O₃'s by 2%, and SiO₂'s by −1 ± 8%. VASP's force constants, with our own sum, agreed within 3% in two cells.", "at_300_k_w_per_m_k": 0.817, "its_standard_error_over_the_cells": 0.02, "by_cell_at_300_k_w_per_m_k": {"1": 0.851, "2": 0.772, "3": 0.877, "4": 0.779, "5": 0.834, "6": 0.791}, "thermal_diffusivity_at_300_k_mm2_per_s": 0.455, "by_temperature_w_per_m_k": {"100 K": 0.415, "150 K": 0.57, "200 K": 0.679, "250 K": 0.758, "300 K": 0.817, "400 K": 0.899, "500 K": 0.951, "600 K": 0.985}}, "minimum_thermal_conductivity": {"method": "Cahill and Pohl's formula, for comparison, with the speeds of sound from Voigt's averages of VASP's r²SCAN+rVV10 elastic constants. For those a learned potential proposed how the ions follow a strain.", "known_error": "For about 75 oxides and nitrides, the value at 300 K was a median 1.0 times the measured one, and 0.7 to 1.6 for eight in ten. Such cells' Young's moduli average about a fifth under the measured ones, so the speeds are probably a tenth low.", "longitudinal_and_transverse_speeds_km_per_s": [5.44, 3.21], "at_300_k_w_per_m_k": 0.98, "at_high_temperature_w_per_m_k": 1.1}, "thermodynamics": {"method": "Our harmonic sums over the same r²SCAN+rVV10 modes of our DFT code, at constant volume.", "known_error": "They weren't checked against measurements. They leave out anharmonicity, expansion, the glass transition and the configurational entropy.", "heat_capacity_j_per_g_k": {"100 K": 0.262, "150 K": 0.396, "200 K": 0.507, "250 K": 0.597, "300 K": 0.673, "400 K": 0.786, "500 K": 0.862, "600 K": 0.914}, "vibrational_entropy_at_300_k_j_per_k_and_mole_of_atoms": 15.9, "zero_point_energy_mev_per_atom": 96.6}, "vibrations": {"method": "Our sums over the same harmonic r²SCAN+rVV10 modes and Allen–Feldman diffusivities of our DFT code, with the cells pooled. A participation ratio is 1 where all atoms share a mode's energy equally.", "known_error": "They weren't checked against measurements. In four cells of various glasses, VASP's wavenumbers agreed within about 5 cm⁻¹ (root mean square). So small a cell describes the lowest band poorly, and overstates a localised mode's participation ratio.", "columns": ["per cent of the modes", "their mean diffusivity in mm²/s", "per cent of the conductivity at 300 K", "their mean participation ratio at Γ", "per cent of the infrared intensity at Γ, by the Born charges of every cell"], "by_wavenumber_per_cm": {"0 to 100": [8.2, 0.715, 20.3, 0.25, 0.5], "100 to 200": [13.1, 0.61, 26.9, 0.42, 1.4], "200 to 300": [12.0, 0.5, 18.8, 0.46, 1.8], "300 to 400": [12.8, 0.398, 14.2, 0.46, 4.1], "400 to 500": [12.4, 0.325, 9.8, 0.46, 12.1], "500 to 600": [6.2, 0.252, 3.2, 0.35, 4.2], "600 to 700": [4.8, 0.277, 2.2, 0.36, 2.8], "700 to 800": [6.0, 0.249, 2.0, 0.28, 4.6], "800 to 900": [3.6, 0.12, 0.5, 0.17, 4.0], "900 to 1000": [4.5, 0.089, 0.3, 0.1, 19.3], "1000 to 1100": [9.0, 0.196, 1.0, 0.22, 29.6], "1100 to 1200": [6.3, 0.266, 0.7, 0.19, 13.4], "1200 to 1300": [1.2, 0.196, 0.1, 0.06, 2.0]}}, "dielectric_response": {"method": "Perturbation theory in r²SCAN+rVV10 by our DFT code, on a shifted 2×2×2 mesh, with the ions' part from the harmonic modes at Γ. One soft mode can dominate that part in a cell, so these are medians over every cell.", "known_error": "These weren't themselves checked against measurements. In 356 oxide cells both constants were a median 2% above those of a method in VASP, whose static constant erred by about 25% against measured oxides. That one was 1.6 to 1.8 times too high for five of nine films with much La or Zr, and only 0.4 to 0.6 of the four highest measured constants, those of Nb₂O₅, SrTa₂O₆, LaLuO₃ and a bismuth borate.", "electronic_dielectric_constant": 2.33, "static_dielectric_constant": 5.59, "mean_born_charges_e": {"Mg": 1.95, "O": -1.67, "Si": 3.17, "Sr": 2.42}}, "run_times": ["r²SCAN+rVV10 relaxation, perturbation theory with a field and Allen–Feldman sums in our DFT code, 6 runs (99 to 102 atoms): 436 to 572 s each on 16 vCPUs (AMD EPYC)."]}